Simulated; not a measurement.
{"formula": "Fe4Co3", "space_group": "R-3m", "property": "orbital make-up of the electronic states", "method": {"name": "r²SCAN, with Löwdin's projections of the states", "program": "our DFT code", "known_error": "In our tests on 61 crystals, our DFT code and VASP agreed within 0.05 eV on a centre and 1 point on a share nine times in ten, but another choice of orbitals often changes a share by 10 to 60% of itself, and typically moves a centre by 0.1 eV, or by 0.3 for an early metal's d and 0.7 for a metal's p."}, "notes": ["Our DFT code projects the states on free atoms' orbitals, made orthogonal by Löwdin's method, and our own script averages over energy, so counts and shares are approximate.", "A shell's centre is the mean energy of the middle 80% of its filled states, over all its element's atoms, and its marks are the means around their 10% and 90% points. Its count includes its share of the bonds, so a formally empty shell has one too.", "Energies are from the Fermi level, and states are counted down to −12 eV. A shell may have gaps between its marks, so its centre is a mean and needn't be a level. Weight in a distant band can pull a mark far out, and the centre too.", "Densities of states are of both spins, and are converged to about 5%, except beside narrow peaks and in dips. Those at the Fermi level are averaged over about 0.1 eV, so beside a steep edge they take in its tail.", "The rest of the states lies in shells that aren't named, such as most elements' outer s, or in no orbital, as between the atoms. Most metals' empty p shells aren't projected on, so their neighbours' counts and shares take in part of that weight.", "The remaining notes are on the crystal's structure and ground state.", "r²SCAN puts the magnetic metals Cr, Fe and Co too low in energy beside many of their compounds, so one that has been made can seem unstable, most of all where that element is among its competing phases.", "r²SCAN can give a metal moments that are too large, or that the real one lacks, and can choose the wrong order."], "caution": "The crystal's structure or ground state is in some doubt; see the notes after the results.", "values": {"filled_shells": {"Fe 3d": {"electrons_per_atom": 6.7, "centre_eV": -2.83, "lower_mark_eV": -5.0, "upper_mark_eV": -1.1}, "Co 3d": {"electrons_per_atom": 7.7, "centre_eV": -3.16, "lower_mark_eV": -5.2, "upper_mark_eV": -1.5}}, "states_at_the_fermi_level_per_eV_per_atom": 0.47, "mean_states_per_eV_per_atom_in_ranges_from_the_fermi_level": {"−1.5 to 0 eV": 0.77, "−0.3 to 0 eV": 0.35, "0 to 0.3 eV": 0.7, "0 to 1.5 eV": 0.86}, "shares_at_the_fermi_level_percent": {"Fe 3d": 41, "Co 3d": 39, "the rest": 20}, "states_at_the_fermi_level_per_eV_per_atom_of_its_element": {"Fe 3d": 0.34, "Co 3d": 0.43}}, "structure": {"cell": {"a": 4.012, "c": 17.155}, "sites": [["Fe", "6c", 0, 0, 0.143], ["Fe", "6c", 0, 0, 0.4275], ["Co", "3a", 0, 0, 0], ["Co", "6c", 0, 0, 0.286]], "relaxed_in": "r²SCAN", "starting_structure": "a calculated one from the Alexandria database"}, "ground_state": {"method": "r²SCAN", "program": "our DFT code", "energy_above_hull_meV_per_atom": 89, "magnetic_order": "ferromagnetic"}, "notes_on_the_results": {"notes": ["Within 1.5 eV of the Fermi level the density of states, per eV and atom and averaged over about 0.1 eV, is highest (1.81) at −1.45 eV. Within 1.5 eV of the Fermi level it is lowest (0.33) at −0.20 eV.", "The remaining notes are on the crystal's structure and ground state.", "Another structure of this formula, one from Alexandria in space group I4/mmm, lies 83 meV per atom below the crystal."]}, "run_times": {"this_property": ["Our DFT code, r²SCAN single point with density of states (7 atoms, 10×10×10 k-mesh, 19×19×19 k-mesh for the density of states, spin-polarised): 44 s on 16 vCPUs (AMD EPYC)."]}}